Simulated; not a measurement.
{"formula": "Ba2RuO5(OH)", "space_group": "Cm", "property": "orbital make-up of the electronic states", "method": {"name": "r²SCAN, with Löwdin's projections of the states", "program": "our DFT code", "known_error": "In our tests on 61 crystals, our DFT code and VASP agreed within 0.05 eV on a centre and 1 point on a share nine times in ten, but another choice of orbitals often changes a share by 10 to 60% of itself, and typically moves a centre by 0.1 eV, or by 0.3 for an early metal's d and 0.7 for a metal's p."}, "notes": ["Our DFT code projects the states on free atoms' orbitals, made orthogonal by Löwdin's method, and our own script averages over energy, so counts and shares are approximate.", "A shell's centre is the mean energy of the middle 80% of its filled states, over all its element's atoms, and its marks are the means around their 10% and 90% points. Its count includes its share of the bonds, so a formally empty shell has one too.", "What a shell has below the lowest energy that is counted, as in the 2s bands of N, O and F, is left out, so its count can be short.", "Energies are from the valence-band top, and states are counted down to −12 eV, or −17 for Ba 5p. A shell may have gaps between its marks, so its centre is a mean and needn't be a level. Weight in a distant band can pull a mark far out, and the centre too.", "The shares of the highest filled and the lowest empty state are means over any states that are degenerate with them. Those within 0.3 eV can differ, since a flatter band nearby can outweigh that state.", "The rest of the states lies in shells that aren't named, such as most elements' outer s, or in no orbital, as between the atoms. Most metals' empty p shells aren't projected on, so their neighbours' counts and shares take in part of that weight.", "The empty d shell of Ba is projected on for the shares, and not for the counts.", "The d shell of Ba is wide enough to take in part of the neighbours' states, so its weight in the filled states can be too high.", "These states are calculated without spin–orbit coupling, which would split Ba 5p.", "The remaining notes are on the crystal's structure and ground state.", "r²SCAN can choose the wrong magnetic order, or give one to a crystal that really has none."], "caution": "The crystal's structure or ground state is in some doubt; see the notes after the results.", "structure": {"cell": {"a": 8.009, "b": 8.941, "c": 5.482, "beta": 133.36}, "sites": [["Ba", "4b", 0, 0.2383, 0], ["Ru", "2a", 0.4962, 0, 0.4972], ["O", "2a", 0.2482, 0, 0.4412], ["O", "2a", 0.3758, 0, 0.0773], ["O", "2a", 0.7207, 0, 0.9507], ["O", "2a", 0.819, 0, 0.6008], ["O", "4b", 0.003, 0.2877, 0.498], ["H", "2a", 0.8191, 0, 0.4242]], "relaxed_in": "r²SCAN", "starting_structure": "a calculated one from the Alexandria database"}, "values": {"filled_shells": {"Ba 5p": {"electrons_per_atom": 5.9, "centre_eV": -11.11, "lower_mark_eV": -11.4, "upper_mark_eV": -10.0}, "Ru 4d": {"electrons_per_atom": 5.3, "centre_eV": -5.69, "lower_mark_eV": -6.5, "upper_mark_eV": -2.9}, "O 2p": {"electrons_per_atom": 4.9, "centre_eV": -2.77, "lower_mark_eV": -6.0, "upper_mark_eV": -1.2}, "H 1s": {"electrons_per_atom": 0.3, "centre_eV": -5.98, "lower_mark_eV": -7.3, "upper_mark_eV": -3.8}}, "shares_within_0.3_eV_of_the_valence_band_top_percent": {"O 2p": 54, "Ru 4d": 38, "Ba 5d": 5, "the rest": 4}, "shares_within_0.3_eV_of_the_conduction_band_bottom_percent": {"O 2p": 48, "Ru 4d": 42, "Ba 5d": 5, "the rest": 4}, "shares_of_the_highest_filled_state_percent": {"O 2p": 56, "Ru 4d": 37, "Ba 5d": 3, "the rest": 4}, "shares_of_the_lowest_empty_state_percent": {"O 2p": 46, "Ru 4d": 43, "Ba 5d": 7, "the rest": 4}}, "ground_state": {"method": "r²SCAN", "program": "our DFT code", "energy_above_hull_meV_per_atom": 29, "magnetic_order": "antiferromagnetic"}, "notes_on_the_results": {"notes": ["The highest energy at which Ba 5p holds most of the states is −10.74 eV, and the next band begins 3.80 eV above that.", "The remaining notes are on the crystal's structure and ground state.", "Without a U, the gap in r²SCAN of a compound with moments on an open d shell can be several times too narrow.", "The ground state leaves out spin–orbit coupling, which is strong on Ru, and can change or remove the moments, and with them the order and any gap."]}, "run_times": {"this_property": ["Our DFT code, r²SCAN single point with density of states, 2 runs (20 atoms, 100 k-points, 700-point k-mesh for the density of states, spin-polarised): 4.5 to 4.8 min each on 16 vCPUs (Intel Xeon).", "Of these, the runs added for the analysis of the shells (methods run: r²SCAN) used 71 vCPU-minutes.", "Of these, the runs added for the analysis of the band edges (methods run: r²SCAN) used 76 vCPU-minutes.", "A calculation may also rest on runs that weren't added for it."]}}